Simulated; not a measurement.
{"formula": "Ni3Pd2AuSe8", "space_group": "R3m", "property": "magnetocrystalline anisotropy and orbital moments", "method": {"name": "r²SCAN with spin–orbit coupling, in the projected form, by second variation, summed by tetrahedra, without the spins' canting", "program": "dft", "known_error": "On 20 ferromagnetic metals in our tests, given their measured structures and orders, it had the measured easy direction for 16 and the anisotropy constant within a factor of two for 10, but another order can reverse its sign. r²SCAN has no unique form for spins that can tilt. On 60 random magnets with small cells, in the DFT code but with smearing, older PAW data and coarser k-meshes, the spin–orbit part in its multicollinear form, which we trust less, differed from the projected form's by a median of 21%, and had the other sign for 6."}, "notes": ["With so heavy an element, second variation can be a third off a self-consistent result.", "The anisotropy is for 0 K, and includes the dipolar energy. We haven't tested the orbital moments against measurements.", "An element's sites are numbered as they come in the structure.", "The remaining notes are on the crystal's structure and ground state.", "Without a U, r²SCAN can turn an insulating sulfide or selenide with moments into a metal, as r²SCAN did GaV₄S₈ in our tests, though most such metals had no gap in HSE06 either."], "caution": "Some of these results are doubtful; see the notes after them.", "structure": {"cell": {"a": 7.225, "c": 18.318}, "sites": [["Ni", "9b", 0.1652, 0.8348, 0], ["Pd", "3a", 0, 0, 0.166], ["Pd", "3a", 0, 0, 0.7955], ["Au", "3a", 0, 0, 0.5345], ["Se", "3a", 0, 0, 0.3988], ["Se", "3a", 0, 0, 0.9311], ["Se", "9b", 0.1494, 0.8506, 0.2585], ["Se", "9b", 0.1813, 0.8187, 0.7421]], "relaxed_in": "r²SCAN", "starting_structure": "a calculated one from the Alexandria database"}, "values": {"anisotropy_constant_MJ_per_m3": -0.012, "anisotropy_energy_meV_per_magnetic_atom": -0.0069, "easy_plane_at_right_angles_to": "c", "direction_is_clear_of_the_k_point_error": false, "spin_magnetisation_T": 0.06, "orbital_moments_μB": {"spins along c": {"Ni": 0.032, "Pd2": 0.021, "Au": 0.012, "Se2": 0.007}, "spins along a": {"Ni": 0.032, "Pd2": 0.018, "Au": 0.01, "Se2": 0.003}}}, "ground_state": {"method": "r²SCAN", "program": "dft", "energy_above_hull_meV_per_atom": 34, "magnetic_order": "ferromagnetic", "kind_of_order_is_decided_in_this_method": false}, "notes_on_the_results": {"notes": ["Spin–orbit coupling is added to the collinear state by second variation. In r²SCAN the spin moments within atomic spheres are Ni 0.55, Pd2 −0.12 μB.", "The spins come out lying in the plane at right angles to c. Along c they cost 0.0069 meV per magnetic atom more, so K = −0.012 MJ/m³, to within about 0.045 from the k-points and how they are summed. K is too near its error, so which direction is easier isn't settled.", "In meV per magnetic atom, the energy along a less that along c is made of −0.0113 from spin–orbit coupling in second variation with smearing, +0.0052 from removing the smearing and −0.0008 from the dipolar fields between the atoms (without a sample's shape). Half the change in each element's spin–orbit energy is Ni +0.0110, Pd −0.0140, Au −0.0089, Se −0.0031. That splits what two elements cause together equally between them, and would add up to the first part if second order were exact.", "Orbital moments are means over a site's atoms, projected on orthogonalised (Löwdin) atomic orbitals, in second variation, and positive where parallel to the atom's spin.", "The anisotropy field 2|K|/M would be 0.49 T, but no field, magnetic hardness or energy product is given as a value, since K's sign isn't settled.", "The dipolar part is summed over the spin density of the run without spin–orbit coupling. It leaves out each atom's field on itself, taking an atom to be all the points that lie nearest to it. With touching spheres as the atoms, it would be −0.0007 meV per magnetic atom, in place of −0.0008.", "In its projected form, r²SCAN sees the spin density only along the direction that is being tested, so a tilt of the spins away from that direction has no exchange field. Symmetry lets the spins cant when they lie along some of these directions. The projected form leaves out the energy of that canting, which can exceed the whole anisotropy, and reverse its sign.", "The finest k-mesh has 3,375 points. The directions' energies are summed on it by tetrahedra, which have no smearing but converge more slowly with the k-mesh. The density, the spin and orbital moments and the elements' shares have a Gaussian smearing of 0.1 eV. The PAW data and the cutoff, of 528 eV, are the defaults of the DFT code.", "The remaining notes are on the crystal's structure and ground state.", "The magnetic order is undecided, since the lowest states are too close to rank with confidence. DFT often gives a metal weak moments that the real one lacks, so this one's may not be real."]}, "run_times": {"this_property": ["r²SCAN single point (14 atoms, 5×5×5 k-mesh, spin-polarised): 44 s on 4 vCPUs (Intel Xeon).", "NumPy and SciPy, dipolar sum over the spin density: 10 s on 4 vCPUs (Intel Xeon).", "r²SCAN single point with force-theorem magnetic anisotropy, continued from the converged state, 2 runs (14 atoms, 5×5×5 k-mesh, spin-polarised): 5.3 min (10×10×10 k-mesh for the non-self-consistent bands) and 13 min (15×15×15 k-mesh for the non-self-consistent bands) on 4 vCPUs (Intel Xeon).", "Together these used 79 vCPU-minutes."]}}